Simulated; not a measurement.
{"formula": "H2SeBr6", "space_group": "C2/c", "property": "refractive index and optical absorption", "method": {"name": "r²SCAN+rVV10 by independent particles, moved to HSE06's gap, without excitons, local fields, phonons or spin–orbit coupling", "program": "dft", "known_error": "In our tests on 54 crystals with direct gaps over 1.2 eV, it missed the refractive index measured below the gap by 3% on average, while Abbe numbers were about a quarter too high, and absorption near the edge was often only half the measured."}, "notes": ["Local fields would lower the index and the absorption most for light polarised perpendicular to its chains.", "The onsets share the error of HSE06's gap. In our tests on 150 semiconductors to which it gave 1 to 4 eV, HSE06 missed the measured gap by 0.3 eV on average, and was up to about 1 eV too narrow in ionic ones.", "The remaining notes are on the crystal's structure and ground state.", "The gap of a halide in r²SCAN+rVV10 is typically 25 to 35% too narrow, by our tests."], "caution": "Some of these results are doubtful; see the notes after them.", "values": {"refractive_index_at_long_wavelengths": 2.28, "electronic_permittivity": 5.19, "refractive_index_at_589_nm": 2.5, "refractive_index_at_589_nm_by_polarisation": {"at 7° from a": 2.38, "along b": 2.42, "nearly perpendicular to the ab plane": 2.68}, "birefringence_at_long_wavelengths": 0.203, "birefringence_at_589_nm": 0.299, "abbe_number": 6.5, "onset_of_direct_absorption_at_1_per_μm_eV": 3.11, "onset_above_band_gap_eV": 0.11, "onset_of_direct_absorption_at_10_per_μm_eV": 3.19, "direct_absorption_at_589_nm_per_μm": 0, "efficiency_of_an_ideal_solar_cell_0.5_μm_thick_by_direct_absorption_percent": 3.3}, "structure": {"cell": {"a": 13.224, "b": 11.719, "c": 6.407, "beta": 101}, "sites": [["H", "8f", 0.1257, 0.0179, 0.3184], ["Se", "4e", 0, 0.6048, 0.25], ["Br", "8f", 0.1121, 0.2589, 0.637], ["Br", "8f", 0.1192, 0.4204, 0.1197], ["Br", "8f", 0.1298, 0.0914, 0.1394]], "relaxed_in": "r²SCAN+rVV10", "starting_structure": "a calculated one from the Alexandria database"}, "ground_state": {"method": "r²SCAN+rVV10", "program": "dft", "energy_above_hull_meV_per_atom": 21, "magnetic_order": "none"}, "notes_on_the_results": {"notes": ["Every transition is moved up by 0.68 eV, which makes the least direct gap 3.08 eV, as in HSE06. The band gap in HSE06 is 3.00 eV, and without phonons nothing is absorbed between the two.", "The transition across r²SCAN+rVV10's least direct gap, at Γ, is forbidden or nearly so: its Kane energy 2|p|²/m is under 0.01 eV. The first transition at that point whose mean Kane energy is 1 eV or more lies 0.31 eV higher.", "Some polarisation reaches 1 per μm at 3.09 eV, and at 3.17 eV all of them do, a spread of 0.08 eV. The first polarisation lies nearly perpendicular to the ab plane and the last at 10° from a, 75° apart.", "Up to 10 eV, the mean ε₂, smoothed by 0.1 eV, has peaks of 10 at 3.7 eV and 3.3 at 8.1 eV.", "Sunlight (AM1.5G) offers 1.9 mA/cm² above the band gap of 3.00 eV, of which a film 500 nm thick on a mirror, with no reflection at its front, absorbs 1.4 by direct transitions. With only the radiative loss of a perfect absorber with that gap, a film's efficiency would be 3.3%.", "Spin–orbit coupling, which is left out, narrows the band gap by 0.09 eV, and may move the onsets by as much."]}, "run_times": {"this_property": ["HSE06 single point with band energies (18 atoms, 24 k-points, bands at 4 k-points): 20 s on 32 vCPUs (Intel Xeon).", "r²SCAN+rVV10 single point with independent-particle optics (18 atoms, 40 k-points, 20-point k-mesh for the optics, 148 bands, k·p interpolation between the k-points): 28 s on 16 vCPUs (Intel Xeon).", "r²SCAN+rVV10 single point with independent-particle optics (18 atoms, 40 k-points, 1 k-point for the optics, 33 empty bands): 11 s on 16 vCPUs (AMD EPYC).", "Together these used 21 vCPU-minutes."]}}